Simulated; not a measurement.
{"formula": "CsMgBr3", "space_group": "P6_3/mmc", "property": "orbital make-up of the electronic states", "method": {"name": "r²SCAN+rVV10, with Löwdin's projections of the states", "program": "our DFT code", "known_error": "In our tests on 61 crystals, our DFT code and VASP agreed within 0.05 eV on a centre and 1 point on a share nine times in ten, but another choice of orbitals often changes a share by 10 to 60% of itself, and typically moves a centre by 0.1 eV, or by 0.3 for an early metal's d and 0.7 for a metal's p."}, "notes": ["Our DFT code projects the states on free atoms' orbitals, made orthogonal by Löwdin's method, and our own script averages over energy, so counts and shares are approximate.", "A shell's centre is the mean energy of the middle 80% of its filled states, over all its element's atoms, and its marks are the means around their 10% and 90% points. Its count includes its share of the bonds, so a formally empty shell has one too.", "Energies are from the valence-band top, and states are counted down to −17 eV. A shell may have gaps between its marks, so its centre is a mean and needn't be a level. Weight in a distant band can pull a mark far out, and the centre too.", "The shares of the highest filled and the lowest empty state are means over any states that are degenerate with them. Those within 0.3 eV can differ, since a flatter band nearby can outweigh that state.", "The empty d shell of Cs isn't projected on, so the other atoms' shares take in part of that weight.", "These states are calculated without spin–orbit coupling, which would split Br 4p and Cs 5p.", "The remaining notes are on the crystal's structure and ground state.", "The gap of a halide in r²SCAN+rVV10 is typically 25 to 35% too narrow, by our tests."], "caution": "Some of these results are doubtful; see the notes after them.", "structure": {"cell": {"a": 7.551, "c": 6.447}, "sites": [["Cs", "2c", "1/3", "2/3", 0.25], ["Mg", "2a", 0, 0, 0], ["Br", "6h", 0.8379, 0.6758, 0.25]], "relaxed_in": "r²SCAN+rVV10", "starting_structure": "a calculated one from the Materials Project"}, "values": {"filled_shells": {"Cs 5p": {"electrons_per_atom": 6.0, "centre_eV": -6.62, "lower_mark_eV": -6.7, "upper_mark_eV": -6.6}, "Br 4p": {"electrons_per_atom": 5.7, "centre_eV": -1.35, "lower_mark_eV": -2.8, "upper_mark_eV": -0.4}}, "shares_within_0.3_eV_of_the_valence_band_top_percent": {"Br 4p": 99, "the rest": 1}, "shares_within_0.3_eV_of_the_conduction_band_bottom_percent": {"Br 4p": 6, "the rest": 94}, "shares_of_the_highest_filled_state_percent": {"Br 4p": 100}, "shares_of_the_lowest_empty_state_percent": {"Br 4p": 4, "the rest": 96}}, "ground_state": {"method": "r²SCAN+rVV10", "program": "our DFT code", "energy_above_hull_meV_per_atom": 0, "magnetic_order": "none"}, "notes_on_the_results": {"notes": ["The highest energy at which Cs 5p holds most of the states is −6.54 eV, and the next band begins 2.75 eV above that.", "The rest of the states lies in shells that aren't named, such as most elements' outer s, or in no orbital, as between the atoms. At the conduction-band bottom it is so large that the named shells are a poor description. Most metals' empty p shells aren't projected on, so their neighbours' counts and shares take in part of that weight.", "The remaining notes are on the crystal's structure and ground state.", "Learned potentials relaxed some other structures of this formula and put them higher, and DFT didn't calculate them, so one may still be lower."]}, "run_times": {"this_property": ["Our DFT code, r²SCAN+rVV10 single point with density of states (10 atoms, 4×4×4 k-mesh, 9×9×9 k-mesh for the density of states): 14 s on 16 vCPUs (AMD EPYC)."]}}